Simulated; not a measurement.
{"formula": "Hf2Pd3Zn", "space_group": "P4mm", "property": "relaxed structure and formation energy", "method": {"name": "r²SCAN", "program": "dft", "known_error": "On alloys and other crystals with few anions or none in our tests, it missed measured formation enthalpies by 0.05 eV per atom and volumes by 1.5% on average. Its competing phases and elements may have used any of our builds. Put on one zero, their energies agreed within 0.13 meV per atom in nine of ten, but about one magnetic run in fifty ended in another state."}, "notes": ["A learned potential took the relaxation's first steps, and DFT finished it. No distortion of lower symmetry was looked for, except any that an order of spins or orbitals brings, so the crystal may be unstable against one.", "The values with spin–orbit coupling rest on a further run, with no atom moved. All the others leave it out.", "The hull is built from a list of measured and predicted phases of these elements, in the same method. Most of those were relaxed by a learned potential and then loosely by DFT, which in a few left the potential's cell as it was.", "In our tests the cohesive energies of 22 transition metals missed by 0.4 eV per atom on average, and a compound carries its elements' errors in proportion.", "The states at the Fermi level are averaged over about 0.1 eV.", "A label such as Hf1 counts that element's sites, in the structure's order.", "The formation energy is relative to hcp Hf, fcc Pd (ferromagnetic in r²SCAN, unlike the real metal; the moments lower that metal by about 10 meV per Pd atom) and hcp Zn.", "Our list of phases has no other structure of this formula, so none was compared."], "values": {"formation_energy_eV_per_atom": -0.731, "energy_above_hull_meV_per_atom": 0, "cohesive_energy_eV_per_atom": 5.15, "band_gap_eV": 0.0, "states_at_fermi_level_per_eV_per_atom": 0.38, "unenhanced_sommerfeld_coefficient_mJ_per_K2_per_mol_of_atoms": 0.89, "density_g_per_cm3": 12.24, "volume_Å3_per_atom": 16.77, "magnetic_order": "none", "formation_energy_with_spin_orbit_eV_per_atom": -0.732, "band_gap_with_spin_orbit_eV": 0.0, "states_at_fermi_level_with_spin_orbit_per_eV_per_atom": 0.37, "dimensions_of_bonding": 3, "is_polar": true, "nearest_neighbours_Å": {"Hf–Pd": 2.72, "Pd–Zn": 2.73}, "neighbours": {"Hf1": "6 Pd (4 at 2.72, 1 at 2.81 and 1 at 2.83 Å), 4 Zn at 2.89 Å and 4 Hf at 3.43 Å", "Hf2": "9 Pd (4 at 2.76, 4 at 2.90 and 1 at 2.91 Å), 1 Zn at 2.84 Å and 4 Hf at 3.43 Å", "Pd1": "5 Hf (4 at 2.76 and 1 at 2.83 Å) and 5 Pd (1 at 2.90 and 4 at 2.91 Å)", "Pd2": "4 Zn at 2.73 Å, 5 Hf (1 at 2.81 and 4 at 2.90 Å) and 1 Pd at 2.90 Å", "Pd3": "5 Hf (4 at 2.72 and 1 at 2.91 Å), 1 Zn at 2.79 Å and 4 Pd at 2.91 Å", "Zn": "5 Pd (4 at 2.73 and 1 at 2.79 Å) and 5 Hf (1 at 2.84 and 4 at 2.89 Å)"}, "shortest_distances_of_other_pairs_Å": {"Zn–Zn": 3.43}, "lowest_mixture_of_other_formulas": [{"formula": "HfPdZn", "space_group": "Cmcm", "share_of_atoms": 0.5, "formation_energy_eV_per_atom": -0.584, "structure_is_from": "OQMD"}, {"formula": "Hf3Pd5", "space_group": "P4/mmm", "share_of_atoms": 0.333, "formation_energy_eV_per_atom": -0.797, "structure_is_by_analogy": true}, {"formula": "HfPd3", "space_group": "P6_3/mmc", "share_of_atoms": 0.167, "formation_energy_eV_per_atom": -0.881, "structure_is_from": "the Materials Project"}], "energy_above_that_mixture_meV_per_atom": -27}, "structure": {"cell": {"a": 3.432, "c": 8.539}, "sites": [["Hf", "1a", 0, 0, 0], ["Hf", "1b", 0.5, 0.5, 0.4843], ["Pd", "1a", 0, 0, 0.3314], ["Pd", "1a", 0, 0, 0.6711], ["Pd", "1b", 0.5, 0.5, 0.1435], ["Zn", "1b", 0.5, 0.5, 0.8171]], "relaxed_in": "r²SCAN", "before_relaxation": {"source": "a calculated one from the Open Quantum Materials Database", "space_group": "P4mm", "cell": {"a": 3.455, "c": 8.596}, "sites": [["Hf", "1a", 0, 0, 0], ["Hf", "1b", 0.5, 0.5, 0.4842], ["Pd", "1a", 0, 0, 0.3317], ["Pd", "1a", 0, 0, 0.6699], ["Pd", "1b", 0.5, 0.5, 0.1431], ["Zn", "1b", 0.5, 0.5, 0.8173]]}}, "notes_on_the_results": {"notes": ["The relaxed crystal is itself among the listed phases, one from OQMD.", "No lower state came from starting with parallel or opposed spins."]}, "run_times": {"relaxation_and_ground_state": ["The learned potential PET-MAD, first guess at the structure, which DFT may not use (6 atoms): 10 s on 4 vCPUs (Intel Xeon).", "r²SCAN single point, 13 runs: from 6 s (6 atoms, 324 k-points, light settings) to 46 s (12 atoms, 162 k-points, spin-polarised, light settings) on 4 vCPUs, summing to 3.8 min.", "r²SCAN relaxation, 2 runs (6 atoms, 4 steps): 20 s (384 k-points) and 28 s (784 k-points) on 4 vCPUs (Intel Xeon).", "r²SCAN single point with band energies (6 atoms, 432 k-points, bands at 205 k-points): 30 s on 4 vCPUs (Intel Xeon 6975P-C).", "r²SCAN single point with density of states (6 atoms, 216 k-points, 1,728-point k-mesh for the density of states): 14 s on 4 vCPUs (AMD EPYC 9R45).", "r²SCAN+SOC single point with density of states (6 atoms, 216 k-points, 1,728-point k-mesh for the density of states): 2.5 min on 4 vCPUs (Intel Xeon Platinum 8375C).", "Together these used 32 vCPU-minutes."]}}